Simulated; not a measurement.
{"formula": "Ag8Ge", "space_group": "I4/mmm", "property": "orbital make-up of the electronic states", "method": {"name": "r²SCAN, with Löwdin's projections of the states", "program": "our DFT code", "known_error": "In our tests on 61 crystals, our DFT code and VASP agreed within 0.05 eV on a centre and 1 point on a share nine times in ten, but another choice of orbitals often changes a share by 10 to 60% of itself, and typically moves a centre by 0.1 eV, or by 0.3 for an early metal's d and 0.7 for a metal's p."}, "notes": ["Our DFT code projects the states on free atoms' orbitals, made orthogonal by Löwdin's method, and our own script averages over energy, so counts and shares are approximate.", "A shell's centre is the mean energy of the middle 80% of its filled states, over all its element's atoms, and its marks are the means around their 10% and 90% points. Its count includes its share of the bonds, so a formally empty shell has one too.", "Energies are from the Fermi level, and states are counted down to −12 eV, or −17 for Ge 4s and Ge 4p. A shell may have gaps between its marks, so its centre is a mean and needn't be a level. Weight in a distant band can pull a mark far out, and the centre too.", "Densities of states are of both spins, and are converged to about 5%, except beside narrow peaks and in dips. Those at the Fermi level are averaged over about 0.1 eV, so beside a steep edge they take in its tail."], "caution": "Some of these results are doubtful; see the notes after them.", "values": {"filled_shells": {"Ag 4d": {"electrons_per_atom": 9.9, "centre_eV": -4.83, "lower_mark_eV": -6.2, "upper_mark_eV": -3.5}, "Ge 4s": {"electrons_per_atom": 1.8, "centre_eV": -8.26, "lower_mark_eV": -10.1, "upper_mark_eV": -2.0}, "Ge 4p": {"electrons_per_atom": 3.2, "centre_eV": -3.3, "lower_mark_eV": -6.5, "upper_mark_eV": -0.5}}, "states_at_the_fermi_level_per_eV_per_atom": 0.25, "mean_states_per_eV_per_atom_in_ranges_from_the_fermi_level": {"−1.5 to 0 eV": 0.27, "−0.3 to 0 eV": 0.26, "0 to 0.3 eV": 0.27, "0 to 1.5 eV": 0.27}, "shares_at_the_fermi_level_percent": {"Ge 4p": 28, "Ag 4d": 14, "Ge 4s": 3, "the rest": 55}, "states_at_the_fermi_level_per_eV_per_atom_of_its_element": {"Ag 4d": 0.041, "Ge 4s": 0.058, "Ge 4p": 0.64}}, "structure": {"cell": {"a": 8.732, "c": 4.085}, "sites": [["Ag", "8h", 0.3338, 0.3338, 0], ["Ag", "8i", 0.3334, 0, 0], ["Ge", "2a", 0, 0, 0]], "relaxed_in": "r²SCAN", "starting_structure": "a calculated one from the Alexandria database"}, "ground_state": {"method": "r²SCAN", "program": "our DFT code", "energy_above_hull_meV_per_atom": 63, "magnetic_order": "none"}, "notes_on_the_results": {"notes": ["Within 1.5 eV of the Fermi level the density of states, per eV and atom and averaged over about 0.1 eV, is highest (0.34) at −1.00 eV. Within 1.5 eV of the Fermi level it is lowest (0.19) at −1.30 eV.", "The rest of the states lies in shells that aren't named, such as most elements' outer s, or in no orbital, as between the atoms. At the Fermi level it is so large that the named shells are a poor description. Most metals' empty p shells aren't projected on, so their neighbours' counts and shares take in part of that weight."]}, "run_times": {"this_property": ["Our DFT code, r²SCAN single point with density of states (9 atoms, 10×10×10 k-mesh, 18×18×18 k-mesh for the density of states): 26 s on 16 vCPUs (AMD EPYC)."]}}